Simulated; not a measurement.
{"material": "Pd(001) on HfO₂(001) (baddeleyite structure)", "family": "metal films on oxides and halides", "design": {"metal": "Pd(001)", "substrate": "HfO2(001)"}, "interface": "Pd(001) on HfO₂(001) (baddeleyite structure)", "metal_structure": "fcc", "model": "A clean film on a clean face, at 0 K. It is strained to a common cell with at least six of its atoms to a layer, and never to a smaller one or a multiple of that, even where the two lattices match, so it usually meets the face at many different sites. The work of adhesion is the work to part them, or twice the metal's surface energy if that is less. The contact angle follows from it by the Young–Dupré equation.", "method": "r²SCAN+rVV10 with PAW at 450 eV, in the DFT code. The learned potential PET-MAD searched for the face's reconstruction and the film's placing, and DFT relaxed the lowest that it found, with the ceramic's lower half held and the film's outer layers rigid. There is no dipole correction. Each material's crystal and surface energy, and an insulator's band edges, were calculated once beforehand, and aren't among this design's timed runs.", "check_against_measurements": {"summary": "The work of adhesion was compared with published wetting, mostly read at second hand (Harding 1970, Ogino 1973, Li 1992, Gladkikh 2015, and others). Nearly all is of liquid drops, whose works were divided by 0.78, the median ratio of the liquids' measured tensions to the calculated surface energies. On 46 pairs, changes were 0.73 J/m² off, against 0.84 for predicting none, but changes of substrate alone were no better than predicting none, and Fe, Co and Ni on silica came out about 1 J/m² too low. So the least change is supported only for a change of metal. A single contact angle, fitted to all pairs, does better, at 0.60. Pairs that reacted in the laboratory were left out, though some are allowed here, such as Ti on MgO. The angle was not scored, and the height and the barrier are unchecked. Three pairs that were found later, on Y₂O₃ and BaTiO₃, were missed by 0.4 to 0.6 J/m², and leave those figures nearly as they are. Only 16 of the listed crystals were compared, so the rest are unchecked, as are films of Sb, Bi and compounds.", "properties": {"work of adhesion": {"bar": "missed, with an error in a change of 0.73 J/m² where at most 0.45 was allowed, and 73% of signs right where 80% were needed", "least_change_taken_as_resolved": "0.8 J/m²"}}, "failed": {"a work of adhesion's change between two substrates": "an error in a change of 0.68 J/m², against a bar of 0.45 and 0.60 for predicting no change"}}, "known_limit": "The work to part is the strained film's, while the metal's surface energy is the unstrained one. The contact angle, the cap on the work of adhesion and any interface energy therefore mix the two, and may be biased where the strain changes the film's area by over 5%, as it does in this cell. The size of that bias wasn't calculated.", "work_of_adhesion_J_per_m2": 1.48, "work_to_part_J_per_m2": 1.48, "work_to_part_before_sides_relax_J_per_m2": 1.68, "work_to_part_by_PET_MAD_J_per_m2": 0.98, "given_back_as_sides_relax_J_per_m2": {"film": 0.06, "ceramic": 0.14}, "contact_angle_degrees": 107, "metal_surface_energy_J_per_m2": 2.1, "ceramic_surface_energy_mean_of_both_faces_J_per_m2": 2.01, "first_layer_above_highest_ceramic_atom_angstrom": 1.6, "first_layer_to_nearest_ceramic_atom": {"Pd–O": {"least_angstrom": 2.04, "mean_angstrom": 2.35, "film_atoms": 13, "film_atoms_near_the_least": 10, "near_means_within_angstrom": 0.35}, "Pd–Hf": {"least_angstrom": 2.65, "mean_angstrom": 2.99, "film_atoms": 13, "film_atoms_near_the_least": 6, "near_means_within_angstrom": 0.35}}, "in_the_top_angstrom_of_a_cell_of_the_bare_face": "2 O and 1 Hf", "area_angstrom2": 105.6, "film_principal_strains": [0.0449, 0.0265], "angle_as_laid_between_film_shortest_in_plane_bond_and_face_shortest_repeat_degrees": 34.2, "k_mesh": [3, 3, 1], "electron_barrier_with_HSE06_edges_eV": 2.27, "ceramic_HSE06_gap_on_its_mesh_eV": 5.71, "barrier_range_over_the_middle_atoms_eV": 0.54, "barrier_definition": "The bulk's HSE06 conduction edge, lined up on the electrostatic potential at the slab's middle atoms, less the slab's r²SCAN+rVV10 Fermi level. The range is the span of those atoms' line-ups. That span is between single sites of a thin, relaxed slab, and isn't the mean's error. In 173 test designs the innermost atoms alone moved the mean by at most about 0.25 eV.", "bulk_HSE06_and_r2SCAN_edges_seconds_on_16_CPUs": 60, "crystals": ["HfO₂ is indexed in P21/c, with a = 5.092 Å, b = 5.184 Å, c = 5.259 Å, β = 99.3°, as DFT relaxed it."], "structure_relaxed_by_PET_MAD": {"cell_angstrom": [[10.185, 0.0, 0.0], [0.0, 10.368, 0.0], [0.0, 0.0, 28.314]], "elements": ["O", "O", "O", "O", "O", "O", "O", "O", "Hf", "Hf", "Hf", "Hf", "Hf", "Hf", "Hf", "Hf", "O", "O", "O", "O", "O", "O", "O", "O", "O", "O", "O", "O", "O", "O", "O", "O", "Hf", "Hf", "Hf", "Hf", "Hf", "Hf", "Hf", "Hf", "O", "O", "O", "O", "O", "O", "O", "O", "O", "O", "O", "O", "O", "O", "O", "O", "Hf", "Hf", "Hf", "Hf", "Hf", "Hf", "Hf", "Hf", "O", "O", "O", "O", "O", "O", "O", "O", "O", "O", "O", "O", "O", "O", "O", "O", "Hf", "Hf", "Hf", "Hf", "Hf", "Hf", "Hf", "Hf", "O", "O", "O", "O", "O", "O", "O", "O", "Pd", "Pd", "Pd", "Pd", "Pd", "Pd", "Pd", "Pd", "Pd", "Pd", "Pd", "Pd", "Pd", "Pd", "Pd", "Pd", "Pd", "Pd", "Pd", "Pd", "Pd", "Pd", "Pd", "Pd", "Pd", "Pd", "Pd", "Pd", "Pd", "Pd", "Pd", "Pd", "Pd", "Pd", "Pd", "Pd", "Pd", "Pd", "Pd", "Pd", "Pd", "Pd", "Pd", "Pd", "Pd", "Pd", "Pd", "Pd", "Pd", "Pd", "Pd", "Pd"], "positions_angstrom": [[1.488, 1.514, 5.5], [1.488, 6.698, 5.5], [6.58, 1.514, 5.5], [6.58, 6.698, 5.5], [3.794, 4.166, 5.854], [3.794, 9.35, 5.854], [8.887, 4.166, 5.854], [8.887, 9.35, 5.854], [0.268, 0.239, 6.414], [0.268, 5.422, 6.414], [5.36, 0.239, 6.414], [5.36, 5.422, 6.414], [2.623, 2.762, 6.657], [2.623, 7.946, 6.657], [7.715, 2.762, 6.657], [7.715, 7.946, 6.657], [4.128, 1.546, 7.155], [4.128, 6.73, 7.155], [9.22, 1.546, 7.155], [9.22, 6.73, 7.155], [1.038, 3.871, 7.583], [1.038, 9.055, 7.583], [6.131, 3.871, 7.583], [6.131, 9.055, 7.583], [1.408, 1.202, 8.057], [1.408, 6.386, 8.057], [6.501, 1.202, 8.057], [6.501, 6.386, 8.057], [3.356, 3.508, 8.587], [3.356, 8.692, 8.587], [8.449, 3.508, 8.587], [8.449, 8.692, 8.587], [5.029, 2.372, 8.974], [5.029, 7.555, 8.974], [10.122, 2.372, 8.974], [10.122, 7.555, 8.974], [2.172, 4.947, 9.362], [2.172, 10.131, 9.362], [7.265, 4.947, 9.362], [7.265, 10.131, 9.362], [3.828, 0.927, 9.732], [3.828, 6.111, 9.732], [8.92, 0.927, 9.732], [8.92, 6.111, 9.732], [0.587, 3.844, 10.377], [0.587, 9.028, 10.377], [5.68, 3.844, 10.377], [5.68, 9.028, 10.377], [1.061, 1.323, 10.689], [1.06, 6.503, 10.701], [6.147, 1.322, 10.706], [6.15, 6.506, 10.7], [2.945, 4.238, 11.226], [2.941, 9.422, 11.236], [8.028, 4.243, 11.243], [8.031, 9.422, 11.225], [4.581, 0.224, 11.623], [4.593, 5.394, 11.616], [9.677, 0.219, 11.606], [9.671, 5.409, 11.618], [1.726, 2.822, 12.004], [1.733, 7.996, 12.007], [6.818, 2.817, 12.018], [6.81, 8.013, 12.014], [3.395, 1.654, 12.422], [3.413, 6.835, 12.422], [8.488, 1.654, 12.409], [8.483, 6.842, 12.417], [0.218, 3.962, 12.957], [0.239, 9.136, 12.924], [5.328, 3.953, 12.958], [5.3, 9.144, 12.971], [0.653, 1.318, 13.39], [0.648, 6.507, 13.433], [5.745, 1.312, 13.449], [5.761, 6.489, 13.438], [2.611, 3.641, 13.827], [2.603, 8.798, 13.866], [7.68, 3.598, 13.886], [7.697, 8.824, 13.822], [4.159, 2.446, 14.295], [4.166, 7.603, 14.28], [9.245, 2.414, 14.279], [9.243, 7.623, 14.272], [1.407, 4.974, 14.613], [1.414, 10.194, 14.575], [6.519, 5.0, 14.654], [6.521, 10.182, 14.649], [3.05, 0.976, 15.103], [3.024, 6.17, 15.092], [8.17, 0.93, 15.098], [8.19, 6.137, 15.13], [5.129, 3.774, 15.534], [5.451, 8.657, 15.524], [0.201, 3.579, 15.516], [-0.036, 9.064, 15.432], [20.244, 12.53, 17.16], [13.98, 13.342, 17.225], [11.663, 14.993, 17.288], [17.9, 14.158, 17.25], [15.613, 15.802, 17.168], [13.234, 17.313, 17.094], [10.973, 18.861, 17.205], [19.532, 16.583, 17.033], [17.108, 18.145, 17.08], [14.638, 19.79, 17.204], [12.355, 10.984, 17.103], [18.629, 20.557, 17.046], [16.271, 11.709, 17.144], [10.472, 10.591, 18.984], [14.366, 11.336, 19.049], [12.046, 12.95, 19.04], [18.284, 12.134, 19.026], [15.95, 13.76, 19.053], [13.597, 15.372, 19.057], [11.188, 16.972, 19.038], [19.843, 14.569, 19.052], [17.538, 16.208, 19.018], [15.16, 17.742, 19.016], [12.802, 19.308, 19.044], [19.047, 18.601, 18.962], [16.726, 20.127, 19.01], [20.248, 12.566, 20.868], [13.98, 13.364, 20.868], [11.63, 14.959, 20.868], [17.897, 14.161, 20.868], [15.547, 15.756, 20.868], [13.197, 17.352, 20.868], [10.846, 18.946, 20.868], [19.464, 16.554, 20.868], [17.114, 18.149, 20.868], [14.764, 19.744, 20.868], [12.413, 10.971, 20.868], [18.681, 20.542, 20.868], [16.33, 11.769, 20.868], [10.455, 10.573, 22.814], [14.372, 11.37, 22.814], [12.022, 12.965, 22.814], [18.289, 12.168, 22.814], [15.939, 13.763, 22.814], [13.588, 15.358, 22.814], [11.238, 16.953, 22.814], [19.856, 14.56, 22.814], [17.506, 16.155, 22.814], [15.155, 17.75, 22.814], [12.805, 19.345, 22.814], [19.072, 18.548, 22.814], [16.722, 20.143, 22.814]]}, "structure_relaxed_by_DFT": {"cell_angstrom": [[10.185, 0.0, 0.0], [0.0, 10.368, 0.0], [0.0, 0.0, 28.314]], "elements": ["O", "O", "O", "O", "O", "O", "O", "O", "Hf", "Hf", "Hf", "Hf", "Hf", "Hf", "Hf", "Hf", "O", "O", "O", "O", "O", "O", "O", "O", "O", "O", "O", "O", "O", "O", "O", "O", "Hf", "Hf", "Hf", "Hf", "Hf", "Hf", "Hf", "Hf", "O", "O", "O", "O", "O", "O", "O", "O", "O", "O", "O", "O", "O", "O", "O", "O", "Hf", "Hf", "Hf", "Hf", "Hf", "Hf", "Hf", "Hf", "O", "O", "O", "O", "O", "O", "O", "O", "O", "O", "O", "O", "O", "O", "O", "O", "Hf", "Hf", "Hf", "Hf", "Hf", "Hf", "Hf", "Hf", "O", "O", "O", "O", "O", "O", "O", "O", "Pd", "Pd", "Pd", "Pd", "Pd", "Pd", "Pd", "Pd", "Pd", "Pd", "Pd", "Pd", "Pd", "Pd", "Pd", "Pd", "Pd", "Pd", "Pd", "Pd", "Pd", "Pd", "Pd", "Pd", "Pd", "Pd", "Pd", "Pd", "Pd", "Pd", "Pd", "Pd", "Pd", "Pd", "Pd", "Pd", "Pd", "Pd", "Pd", "Pd", "Pd", "Pd", "Pd", "Pd", "Pd", "Pd", "Pd", "Pd", "Pd", "Pd", "Pd", "Pd"], "positions_angstrom": [[1.488, 1.514, 5.5], [1.488, 6.698, 5.5], [6.58, 1.514, 5.5], [6.58, 6.698, 5.5], [3.794, 4.166, 5.854], [3.794, 9.35, 5.854], [8.887, 4.166, 5.854], [8.887, 9.35, 5.854], [0.268, 0.239, 6.414], [0.268, 5.422, 6.414], [5.36, 0.239, 6.414], [5.36, 5.422, 6.414], [2.623, 2.762, 6.657], [2.623, 7.946, 6.657], [7.715, 2.762, 6.657], [7.715, 7.946, 6.657], [4.128, 1.546, 7.155], [4.128, 6.73, 7.155], [9.22, 1.546, 7.155], [9.22, 6.73, 7.155], [1.038, 3.871, 7.583], [1.038, 9.055, 7.583], [6.131, 3.871, 7.583], [6.131, 9.055, 7.583], [1.408, 1.202, 8.057], [1.408, 6.386, 8.057], [6.501, 1.202, 8.057], [6.501, 6.386, 8.057], [3.356, 3.508, 8.587], [3.356, 8.692, 8.587], [8.449, 3.508, 8.587], [8.449, 8.692, 8.587], [5.029, 2.372, 8.974], [5.029, 7.555, 8.974], [10.122, 2.372, 8.974], [10.122, 7.555, 8.974], [2.172, 4.947, 9.362], [2.172, 10.131, 9.362], [7.265, 4.947, 9.362], [7.265, 10.131, 9.362], [3.828, 0.927, 9.732], [3.828, 6.111, 9.732], [8.92, 0.927, 9.732], [8.92, 6.111, 9.732], [0.587, 3.844, 10.377], [0.587, 9.028, 10.377], [5.68, 3.844, 10.377], [5.68, 9.028, 10.377], [1.062, 1.326, 10.667], [1.061, 6.506, 10.678], [6.148, 1.325, 10.683], [6.15, 6.509, 10.68], [2.938, 4.254, 11.223], [2.937, 9.436, 11.231], [8.02, 4.261, 11.241], [8.022, 9.439, 11.223], [4.584, 0.231, 11.625], [4.597, 5.403, 11.622], [9.677, 0.23, 11.607], [9.672, 5.419, 11.62], [1.724, 2.828, 12.008], [1.737, 7.996, 12.007], [6.816, 2.819, 12.02], [6.806, 8.017, 12.022], [3.404, 1.676, 12.376], [3.421, 6.854, 12.384], [8.501, 1.686, 12.361], [8.491, 6.867, 12.372], [0.209, 3.976, 12.941], [0.236, 9.145, 12.902], [5.32, 3.961, 12.944], [5.287, 9.155, 12.964], [0.656, 1.326, 13.352], [0.65, 6.516, 13.394], [5.752, 1.316, 13.411], [5.759, 6.489, 13.405], [2.592, 3.621, 13.819], [2.591, 8.785, 13.853], [7.66, 3.577, 13.88], [7.68, 8.806, 13.809], [4.152, 2.435, 14.28], [4.165, 7.603, 14.276], [9.245, 2.418, 14.266], [9.239, 7.626, 14.254], [1.396, 4.978, 14.6], [1.394, 10.186, 14.545], [6.502, 4.988, 14.644], [6.514, 10.186, 14.646], [3.036, 0.953, 15.033], [3.026, 6.15, 15.032], [8.204, 0.885, 15.005], [8.179, 6.126, 15.056], [5.09, 3.772, 15.487], [5.48, 8.619, 15.482], [0.19, 3.584, 15.475], [-0.058, 9.065, 15.388], [20.235, 12.524, 17.089], [13.978, 13.35, 17.135], [11.687, 14.992, 17.225], [17.881, 14.17, 17.155], [15.613, 15.833, 17.114], [13.234, 17.356, 17.03], [10.955, 18.865, 17.161], [19.551, 16.562, 16.938], [17.123, 18.14, 17.033], [14.653, 19.832, 17.12], [12.339, 10.983, 17.044], [18.584, 20.564, 16.991], [16.262, 11.725, 17.042], [10.453, 10.592, 18.91], [14.347, 11.35, 18.969], [12.047, 12.948, 18.959], [18.271, 12.138, 18.941], [15.946, 13.766, 18.963], [13.607, 15.396, 18.975], [11.209, 16.979, 18.968], [19.849, 14.574, 18.959], [17.551, 16.213, 18.943], [15.162, 17.774, 18.942], [12.806, 19.32, 18.974], [19.051, 18.589, 18.891], [16.714, 20.136, 18.935], [20.248, 12.575, 20.763], [13.98, 13.372, 20.763], [11.63, 14.967, 20.763], [17.897, 14.17, 20.763], [15.547, 15.765, 20.763], [13.197, 17.36, 20.763], [10.846, 18.955, 20.763], [19.464, 16.562, 20.763], [17.114, 18.157, 20.763], [14.764, 19.752, 20.763], [12.413, 10.98, 20.763], [18.681, 20.55, 20.763], [16.33, 11.777, 20.763], [10.455, 10.581, 22.709], [14.372, 11.378, 22.709], [12.022, 12.974, 22.709], [18.289, 12.176, 22.709], [15.939, 13.771, 22.709], [13.588, 15.366, 22.709], [11.238, 16.961, 22.709], [19.856, 14.569, 22.709], [17.506, 16.164, 22.709], [15.155, 17.759, 22.709], [12.805, 19.354, 22.709], [19.072, 18.556, 22.709], [16.722, 20.151, 22.709]]}, "run_times": ["search of a film's placings with PET-MAD (148 atoms): 148 s on 16 vCPUs (AMD EPYC).", "r²SCAN+rVV10 relaxation of a slab, 5 runs (52 to 148 atoms): 49 to 1,041 s each on 16 vCPUs (AMD EPYC, Intel Xeon).", "r²SCAN+rVV10 levels of a slab (148 atoms): 339 s on 16 vCPUs (Intel Xeon)."]}